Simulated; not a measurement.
{"formula": "Sc3AlO6", "space_group": "Cmc2_1", "property": "Bader charges", "method": {"name": "r²SCAN, with Bader's analysis of the density", "program": "our DFT code", "known_error": "In our tests on over 100 crystals, our DFT code's and VASP's mean charges of an element differed by 0.01 e in the median, and by about 0.3 e at most, in perchlorates, where our DFT code's match a calculation with all the electrons."}, "notes": ["Sites are numbered by element in the order of the structure's list, and are given only where an element's atoms differ by 0.05 e or more.", "A Bader charge is not an oxidation state: in a salt it's usually smaller, and in an alloy it also counts how the atoms share the space.", "Our own script averages the atoms' charges, and gives any maximum of the density on a bond between two like atoms of a non-metal or metalloid to those atoms.", "The remaining notes are on the crystal's structure and ground state.", "The gap in r²SCAN is typically 20 to 30% too narrow, by our tests."], "caution": "The crystal's structure or ground state is in some doubt; see the notes after the results.", "values": {"mean_charges_e": {"Sc": 2.11, "Al": 2.54, "O": -1.48}, "charges_of_unlike_sites_e": {"O1": -1.55, "O2": -1.56, "O3": -1.52, "O4": -1.36}, "mean_basin_volumes_Å3": {"Sc": 8.4, "Al": 3.6, "O": 13.3}}, "structure": {"cell": {"a": 8.264, "b": 10.385, "c": 5.065}, "sites": [["Sc", "4a", 0, 0.1003, 0], ["Sc", "8b", 0.192, 0.3962, 0.0557], ["Al", "4a", 0, 0.3023, 0.585], ["O", "4a", 0, 0.2861, 0.2408], ["O", "4a", 0, 0.4574, 0.7288], ["O", "8b", 0.1595, 0.2305, 0.7631], ["O", "8b", 0.1618, 0.0227, 0.2779]], "relaxed_in": "r²SCAN", "starting_structure": "a calculated one from the Alexandria database"}, "ground_state": {"method": "r²SCAN", "program": "our DFT code", "energy_above_hull_meV_per_atom": 73, "magnetic_order": "none"}, "notes_on_the_results": {"notes": ["The remaining notes are on the crystal's structure and ground state.", "The crystal lies 73 meV per atom above another structure of this formula, one from Alexandria in space group R-3."]}, "run_times": {"this_property": ["Our DFT code, r²SCAN single point with Bader charges (20 atoms, 192 k-points): 32 s on 4 vCPUs (AMD EPYC)."]}}